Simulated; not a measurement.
{"formula": "LiMnInF6", "space_group": "P4_2nm", "property": "magnetic ordering temperature, exchange couplings and magnons", "method": {"name": "r²SCAN+U (U = 1.7 eV on Mn) fit to collinear orders' energies, with a classical Monte Carlo", "program": "The DFT code and UppASD 6.0.2", "known_error": "On oxides and fluorides with a U it was mostly too low, and came within a quarter of the measured ordering temperature for 7 of 9 in our first test but only 1 of 11 in a second, where it gave 0.1 to 2 times the measured one, and it was far too high for a ferromagnetic iodide."}, "notes": ["These values belong to the calculated collinear order, which may well not be the real one, and another order would have others.", "The couplings are from the energies of collinear orders, with the relaxed crystal held. 12 runs were made, in cells of up to 36 atoms. The k-meshes have 24 to 75 points.", "The model leaves out anisotropy, which can hold a collinear order against a small gain.", "The Curie–Weiss temperature is much rougher than an ordering temperature, and can have the wrong sign where couplings compete.", "A coupling's neighbours are the number of such pairs that an atom of its first site has, on average.", "With the same couplings, quantum spins S would have mean-field and Curie–Weiss temperatures (S + 1)/S times as large as these classical ones.", "With a U the couplings and magnons may still be too strong. Classical spins order too low, which can hide that in the temperature.", "The remaining notes are on the crystal's structure and ground state.", "In our tests on five chlorides and bromides, the gap in r²SCAN with a U was up to 1.5 eV too narrow. We have tested no fluoride, whose gap may be several eV too narrow.", "r²SCAN+U can choose the wrong magnetic order, or give one to a crystal that really has none."], "caution": "Some of these results are doubtful; see the notes after them.", "values": {"curie_temperature_K": null, "mean_field_temperature_K": null, "curie_weiss_temperature_K": -0.26, "model_keeps_the_order": false, "magnon_bandwidth_meV": null, "mean_spins_with_what_they_induce_μB": {"Mn": 5.0}, "chief_couplings": [{"pair": "Mn–Mn", "distance_Å": 4.83, "neighbours": 4, "J_meV": -0.02}, {"pair": "Mn–Mn", "distance_Å": 5.92, "neighbours": 4, "J_meV": 0.05}, {"pair": "Mn–Mn", "distance_Å": 5.92, "neighbours": 4, "J_meV": 0.03}, {"pair": "Mn–Mn", "distance_Å": 6.83, "neighbours": 2, "J_meV": -0.15}]}, "structure": {"cell": {"a": 4.831, "c": 9.667}, "sites": [["Li", "2a", 0, 0, 0], ["Mn", "2a", 0, 0, 0.3313], ["In", "2a", 0, 0, 0.6652], ["F", "4c", 0.1932, 0.1932, 0.832], ["F", "4c", 0.1957, 0.1957, 0.1616], ["F", "4c", 0.2001, 0.2001, 0.5018]], "relaxed_in": "r²SCAN+U (U = 1.7 eV on Mn)", "starting_structure": "a calculated one from the Alexandria database"}, "ground_state": {"method": "r²SCAN+U", "program": "dft", "energy_above_hull_meV_per_atom": 16, "magnetic_order": "ferromagnetic", "kind_of_order_is_decided_in_this_method": false}, "notes_on_the_results": {"notes": ["They are fitted to E = −Σ J e·e over pairs of unit vectors, so a positive J favours parallel spins. There are 4 couplings, out to 6.8 Å, which take in those of longer bonds. The fit has no separate term for one bond within that reach, at 6.83 Å, so its coupling is either missing or taken in by others. The fit misses the energies by 0.00 meV per spin, where those energies span 0.49 meV per spin. One of the orders lies 0.18 meV per spin below the calculated order.", "All of one atom's couplings add up to: Mn −0.07 meV.", "Cooled in UppASD, the model ends in a spiral or canted state, 0.20 meV per spin below this order. In that state the Mn–Mn pairs at 5.92 Å that are parallel in this order have a mean cosine of +0.23, and the Mn–Mn pairs at 6.83 Å that are parallel in this order have a mean cosine of −0.89.", "In a classical Monte Carlo (UppASD) the cooled state orders at 0.35 K, against 1.3 K in mean field. Since that state isn't the collinear order that was calculated, neither of its temperatures is given as a value.", "The remaining notes are on the crystal's structure and ground state.", "The crystal lies 16 meV per atom above another structure of this formula, one from OQMD in space group P321.", "The magnetic order is undecided, since the lowest states are too close to rank with confidence.", "The gap depends on the order: in r²SCAN+U and on the same k-points, another state, with opposed spins and no net moment, has a gap that is 0.25 eV wider."]}, "run_times": {"this_property": ["r²SCAN+U single point, 6 runs (spin-polarised): from 25 s (18 atoms, 75 k-points) to 87 s (36 atoms, 32 k-points) on 4 vCPUs (Intel Xeon), summing to 5.1 min.", "r²SCAN+U single point, 6 runs (36 atoms, spin-polarised): from 9 s to 29 s (both of those: 24 k-points) on 16 vCPUs, summing to 2.2 min.", "UppASD, classical Heisenberg Monte Carlo temperature scan with the model's ground state (2 spins and 14 couplings per cell, supercells of some thousands of spins): 16 s on 16 vCPUs (Intel Xeon).", "Together these used 59 vCPU-minutes."]}}